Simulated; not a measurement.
{"host": "amorphous WSi₂", "what": "The cells of an amorphous conductor, as hosts for diffusing guests.", "lab_check": "Only four hosts' densities were compared with measured ones, and with no pass mark. The main method's was 3% under that of Ta–Si–N (from Pokela et al.'s atomic density, 1991), 7% over that of Ni–P (Ogi et al., 2002), 0.2% under that of CuZr (as quoted in arXiv:2508.11989), and 3% under that of Pd₄Si (as quoted by Rodríguez et al., 2022).", "method": "Plane-wave PAW r²SCAN, with a Gaussian smearing of 0.1 eV. The lattices and values are on a shifted 2×2×2 mesh, and the atoms were last relaxed at the one k-point (¼, ¼, ¼). PBEsol's and RPBE's densities only scale those cells to the same pressure. The states at the Fermi level are a mean over 0.5 eV, of both spins. Neighbours lie within 0.45 Å of the sum of the two covalent radii.", "cells": "3 periodic cells with no surface, chosen from four or five for a low energy and no strong Bragg peak, though so small a cell can be partly ordered or demixed. Learned potentials quenched them from the melt (NEP89, under 1 GPa, at about 2 and 10 K/ps). The learned PET-MAD-S 1.6 annealed each briefly and kept whichever of 580 or more local disturbances, swaps of unlike atoms among them, lowered it, and r²SCAN relaxed it to about zero stress. Such a glass can still settle further, and a deposited film can be more porous, less pure or crystalline.", "atoms_in_a_cell": {"Si": 72, "W": 36}, "in_r²SCAN_without_spin": {"density_g_cm3": 9.02, "one_cell's_rough_bulk_modulus_GPa": 180, "states_at_the_Fermi_level_per_eV_and_atom": 0.32, "mean_Bader_charges_e": {"Si": -0.1, "W": 0.2}}, "density_g_cm3": {"r²SCAN": 9.02, "PBEsol": 9.08, "RPBE": 8.75}, "neighbours_in_r²SCAN": {"Si around Si": {"count": 2.56, "mean_Å": 2.51}, "W around Si": {"count": 4.14, "mean_Å": 2.62}, "Si around W": {"count": 8.28, "mean_Å": 2.62}, "W around W": {"count": 4.24, "mean_Å": 3.16}}, "cells_in_r²SCAN_Å": [{"lattice": [[11.467, 0.024, 0.045], [0.023, 11.587, -0.092], [0.046, -0.092, 11.919]], "atoms": "Si 4.79 11.24 3.86; Si 0.73 4.12 10.70; Si 9.03 5.07 7.74; Si 2.72 7.38 7.96; Si 4.27 8.35 4.97; Si 2.82 5.11 11.66; Si 3.10 7.73 1.08; Si 7.89 1.77 1.14; Si 5.72 5.61 4.92; Si 7.36 8.11 3.80; Si 0.27 5.55 0.75; Si 8.11 1.33 8.08; Si 4.89 6.02 7.75; Si 11.03 9.67 10.42; Si 8.98 9.40 11.85; Si 3.45 1.41 8.78; Si 6.75 2.21 10.29; Si 10.44 3.07 5.13; Si 0.65 10.69 0.85; Si 2.76 9.70 3.70; Si 6.22 3.34 4.64; Si 0.26 10.86 5.46; Si 11.51 7.48 7.27; Si 9.44 9.26 4.38; Si 0.47 1.81 11.11; Si 0.62 7.99 1.24; Si 5.94 10.94 8.34; Si 9.78 10.55 2.20; Si 9.08 2.38 10.62; Si 4.59 3.70 9.54; Si 9.23 5.36 1.83; Si 3.84 10.78 6.87; Si 1.09 11.48 3.18; Si 6.78 4.43 8.20; Si 6.70 9.11 5.94; Si 6.65 1.11 5.82; Si 8.29 5.44 4.57; Si 5.45 7.29 0.67; Si 7.42 9.63 1.87; Si 9.31 8.05 6.35; Si 1.71 2.40 3.89; Si 2.56 11.23 10.06; Si 9.77 4.93 11.01; Si 10.71 6.54 3.51; Si 10.02 3.02 8.50; Si 5.23 2.49 0.35; Si 5.89 3.90 2.23; Si 8.55 10.77 6.46; Si 1.13 2.04 6.22; Si 1.00 7.18 4.92; Si 4.33 9.52 9.88; Si 2.54 3.69 1.69; Si 11.08 0.47 9.36; Si 6.70 1.46 3.27; Si 8.90 1.15 4.70; Si 4.34 6.65 3.08; Si 1.31 4.78 4.82; Si 6.21 7.66 9.51; Si 3.51 4.42 3.88; Si 3.41 0.91 0.94; Si 5.96 5.30 10.61; Si 8.88 11.10 9.31; Si 4.23 2.00 5.79; Si 1.05 4.39 7.08; Si 10.16 1.42 2.46; Si 1.46 9.44 8.73; Si 3.96 10.05 0.51; Si 9.87 7.90 9.10; Si 7.80 7.19 0.13; Si 7.46 11.51 11.37; Si 3.87 3.86 7.07; Si 1.33 6.78 10.22; W 5.05 9.00 2.57; W 1.98 9.00 6.19; W 10.50 7.33 11.40; W 11.12 5.46 8.90; W 4.13 2.23 3.16; W 2.66 5.10 8.82; W 2.89 2.62 11.10; W 8.42 3.27 3.11; W 10.27 3.27 0.69; W 8.22 3.28 6.22; W 7.75 9.12 8.27; W 6.32 9.31 11.53; W 7.31 10.80 4.17; W 2.65 0.29 5.12; W 3.33 6.13 5.69; W 8.14 6.16 9.69; W 4.00 7.03 10.58; W 5.71 0.11 1.55; W 6.77 6.13 2.41; W 5.76 2.06 7.96; W 0.23 9.17 3.33; W 7.31 6.52 6.63; W 1.56 0.06 7.72; W 5.02 0.42 10.58; W 1.08 1.63 1.57; W 4.88 8.49 7.40; W 10.48 5.59 5.79; W 10.02 0.21 11.74; W 11.37 4.07 3.01; W 10.31 1.05 6.84; W 9.33 7.89 2.04; W 10.69 9.87 7.77; W 1.93 9.06 11.17; W 1.04 2.51 8.74; W 1.91 6.09 2.60; W 7.46 4.03 0.22"}, {"lattice": [[11.697, -0.075, -0.143], [-0.075, 11.854, -0.16], [-0.143, -0.159, 11.585]], "atoms": "Si 6.32 5.55 6.95; Si 8.34 5.90 3.70; Si 10.19 5.16 5.98; Si 8.41 3.48 10.53; Si 6.67 9.98 6.10; Si 6.41 8.12 7.79; Si 4.20 10.93 8.95; Si 9.35 7.45 5.50; Si 10.13 1.36 7.44; Si 8.64 8.83 8.63; Si 11.50 0.89 10.30; Si 6.75 3.64 4.05; Si 11.12 9.23 6.84; Si 0.97 1.47 7.95; Si 11.08 6.60 7.92; Si 6.49 1.30 9.27; Si 4.90 2.86 2.19; Si 8.23 9.38 4.24; Si 11.34 9.03 9.66; Si 6.49 11.15 3.33; Si 1.60 10.31 4.59; Si 3.18 4.17 7.01; Si 2.81 8.21 3.73; Si 5.07 11.68 6.69; Si 5.41 5.43 4.80; Si 0.26 3.87 9.78; Si 9.55 4.18 8.26; Si 8.72 3.91 1.66; Si 2.32 2.98 10.64; Si 7.86 2.92 6.06; Si 10.61 2.47 2.41; Si 0.56 4.27 4.23; Si 3.61 9.19 7.12; Si 4.59 9.43 2.32; Si 5.13 0.48 1.76; Si 9.20 1.09 0.84; Si 0.04 3.63 7.44; Si 3.40 6.51 10.88; Si 5.49 2.43 6.99; Si 0.83 10.80 8.56; Si 6.42 5.63 0.25; Si 6.60 7.39 2.81; Si 7.86 5.74 10.09; Si 6.08 9.66 10.85; Si 3.81 6.06 1.72; Si 2.06 8.95 10.52; Si 4.64 1.44 10.86; Si 1.70 1.47 3.35; Si 9.17 7.87 10.78; Si 4.11 3.04 4.81; Si 0.85 6.68 9.94; Si 8.59 0.97 4.47; Si 7.70 9.04 1.21; Si 6.67 3.02 0.36; Si 2.96 5.79 4.65; Si 11.02 2.05 5.23; Si 3.38 1.73 7.73; Si 3.46 0.56 4.79; Si 1.25 6.32 2.49; Si 0.61 9.78 2.31; Si 0.86 7.73 5.16; Si 10.84 11.69 3.60; Si 10.88 5.34 1.26; Si 8.58 10.52 10.52; Si 10.52 10.22 0.47; Si 1.58 11.42 -0.11; Si 9.98 8.42 2.20; Si 4.57 3.87 9.05; Si 1.11 3.02 1.35; Si 9.33 10.87 5.99; Si 4.41 7.62 5.47; Si 3.44 6.72 7.51; W 8.77 10.96 2.37; W 2.60 8.15 1.24; W 6.73 10.63 8.59; W 7.27 1.81 2.47; W 5.54 6.05 9.40; W 10.68 3.06 -0.05; W 9.34 3.54 4.16; W 3.01 1.56 1.04; W 2.44 0.70 9.77; W 2.52 11.34 6.81; W 3.96 10.62 -0.00; W 4.41 8.45 9.33; W 5.54 7.94 0.69; W 10.70 9.30 4.39; W 1.17 5.59 6.48; W 0.05 0.53 1.65; W 10.01 10.87 8.41; W 2.78 4.06 2.80; W 4.47 10.06 4.74; W 11.57 7.90 0.26; W 7.69 0.61 7.03; W 10.29 5.51 10.31; W 8.53 6.48 7.77; W 6.96 0.34 -0.07; W 6.84 7.58 5.24; W 8.61 6.58 1.14; W 1.55 5.32 0.19; W 1.77 2.49 5.70; W 5.91 1.29 4.86; W -0.02 11.75 6.09; W 8.95 1.12 9.70; W 2.72 11.15 2.41; W 7.15 3.57 8.31; W 10.84 6.24 3.73; W 4.42 4.20 0.07; W 1.40 8.21 8.08"}, {"lattice": [[11.651, 0.277, -0.01], [0.28, 11.556, -0.037], [-0.01, -0.035, 11.756]], "atoms": "Si 5.54 9.23 6.58; Si 5.06 10.92 0.64; Si 9.92 2.17 7.90; Si 6.76 1.08 9.48; Si 10.83 6.48 8.25; Si 4.84 5.51 7.93; Si 9.47 9.61 9.88; Si 10.29 8.49 5.39; Si 10.93 7.84 10.89; Si 7.96 1.05 0.11; Si 1.64 7.81 8.77; Si 0.86 5.63 3.44; Si 5.37 8.76 8.99; Si 10.94 3.61 3.19; Si 11.54 11.58 8.23; Si 3.22 0.62 2.04; Si 2.30 9.77 2.80; Si 10.85 3.92 6.07; Si 3.16 4.85 3.24; Si 9.66 5.69 3.30; Si 8.52 3.84 5.88; Si 2.99 7.00 4.94; Si 5.28 0.58 7.48; Si 10.32 8.63 3.01; Si 11.67 10.87 3.37; Si 2.30 0.31 8.81; Si 1.88 3.15 10.71; Si 7.93 7.93 5.00; Si 11.33 9.10 7.98; Si 8.75 7.52 0.91; Si 10.44 0.74 0.11; Si 8.95 8.20 7.94; Si 1.51 2.33 2.66; Si 3.96 2.21 8.67; Si 7.27 10.99 5.80; Si 8.79 5.71 10.79; Si 6.86 10.27 10.82; Si 5.36 1.89 1.92; Si 6.77 5.65 9.42; Si 10.00 3.01 10.38; Si 3.92 6.69 9.99; Si 1.53 5.02 0.81; Si 6.26 6.79 0.12; Si 11.36 9.63 0.84; Si 2.39 9.54 0.29; Si 7.28 11.67 1.91; Si 0.09 3.38 8.71; Si 6.27 6.83 2.57; Si 6.50 3.39 8.51; Si 0.28 5.98 5.79; Si 11.31 1.62 4.64; Si 9.05 3.02 1.01; Si 1.79 8.76 6.30; Si 5.40 7.25 5.08; Si 8.01 3.31 3.28; Si 9.37 11.07 7.23; Si 2.11 5.19 9.42; Si 2.13 7.47 1.91; Si 6.08 3.32 5.51; Si 9.04 0.75 5.12; Si 9.24 10.33 1.54; Si 5.72 4.18 0.52; Si 6.10 10.18 3.63; Si 4.56 8.46 2.25; Si 3.17 2.78 6.43; Si 5.08 1.98 11.16; Si 10.27 5.07 0.92; Si 2.61 0.90 11.39; Si 2.23 5.48 7.05; Si 3.06 9.56 9.54; Si 2.32 11.06 6.52; Si 4.38 0.25 5.27; W 9.55 1.24 2.67; W 6.96 9.27 1.36; W 6.56 1.21 4.10; W 4.61 4.24 10.04; W 7.24 10.25 8.13; W 8.65 10.10 3.97; W 7.56 7.99 10.15; W 7.47 3.21 10.81; W 11.39 5.45 10.43; W 7.29 5.54 4.48; W 6.82 7.12 7.31; W 1.79 7.19 11.19; W 11.65 3.06 0.74; W 0.41 9.79 10.21; W 5.55 4.15 2.98; W 4.62 8.64 11.38; W 11.46 10.65 5.90; W 11.36 7.11 1.54; W 3.83 2.37 3.97; W 3.75 7.68 7.37; W 7.60 1.74 7.01; W 0.94 8.06 4.11; W 9.40 6.22 6.25; W 8.94 4.45 8.49; W 7.85 5.16 1.43; W 0.40 1.20 10.11; W 4.03 6.00 1.10; W 1.93 0.37 4.23; W 1.11 11.45 1.24; W 0.64 1.73 6.93; W 3.32 3.11 1.00; W 4.25 5.00 5.59; W 3.93 9.36 4.70; W 9.13 0.50 9.68; W 1.36 3.58 4.80; W 4.86 11.46 9.91"}], "run_times": ["r²SCAN relaxations of a host's cell, and its pressures in PBEsol and RPBE, in the DFT code, 3 runs (108 atoms): 36 to 47 s each on one H200.", "r²SCAN relaxations of a host's cell, and its pressures in PBEsol and RPBE, in the DFT code (108 atoms): 44 s on one H100.", "a search for open vacancies on the learned potential PET-MAD-S 1.6, 3 runs (108 atoms): 1,332 to 2,124 s each on 8 vCPUs (AMD EPYC, Intel Xeon).", "a search for paths on the learned potential PET-MAD-S 1.6, 3 runs (107 atoms): 2,888 to 3,009 s each on 4 vCPUs (AMD EPYC).", "r²SCAN relaxations and elastic bands in the DFT code, for a hop into a vacancy, 12 runs (107 atoms): 28 to 88 s each on one H200.", "searches for lower electronic states, and single points in r²SCAN, PBEsol and RPBE, in the DFT code (108 atoms): 27 s on one H100.", "searches for lower electronic states, and single points in r²SCAN, PBEsol and RPBE, in the DFT code, 2 runs (108 atoms): 21 to 27 s each on one H200.", "r²SCAN relaxations at two volumes in the DFT code (108 atoms): 11 s on one H200."]}